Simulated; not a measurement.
{"formula": "C6O3N6", "space_group": "P2_1", "property": "electric field gradients and quadrupole couplings", "method": {"name": "r²SCAN+rVV10", "program": "dft", "known_error": "In our tests on 74 crystals, 83 quadrupole couplings of various elements lay typically 10% from the measured ones, and within 25% four times in five, though small ones can be far off."}, "notes": ["The gradients are for atoms at rest. Vzz is the tensor's principal value of largest size. A coupling is the size of eQVzz/h, for the isotope's tabulated quadrupole moment Q (Stone, IAEA, INDC(NDS)-0833, 2021). A site's number counts its element's sites in the structure's order.", "The remaining notes are on the crystal's structure and ground state.", "In a crystal of molecules, the gap in r²SCAN+rVV10 was typically 35 to 45% narrower than by G₀W₀ in our tests."], "caution": "Some of these results are doubtful; see the notes after them.", "structure": {"cell": {"a": 5.829, "b": 7.483, "c": 9.028, "beta": 107.65}, "sites": [["C", "2a", 0.018, 0, 0.3911], ["C", "2a", 0.0826, 0.7105, 0.9309], ["C", "2a", 0.1374, 0.2011, 0.196], ["C", "2a", 0.1721, 0.109, 0.3382], ["C", "2a", 0.3387, 0.1188, 0.848], ["C", "2a", 0.4235, 0.6833, 0.0842], ["O", "2a", 0.0989, 0.8251, 0.0479], ["O", "2a", 0.5051, 0.2496, 0.3253], ["O", "2a", 0.4769, 0.5997, 0.4479], ["N", "2a", 0.108, 0.4068, 0.5672], ["N", "2a", 0.1474, 0.0608, 0.7983], ["N", "2a", 0.2771, 0.6187, 0.9463], ["N", "2a", 0.3343, 0.2819, 0.1915], ["N", "2a", 0.3284, 0.8072, 0.1503], ["N", "2a", 0.4001, 0.1382, 0.4247]], "relaxed_in": "r²SCAN+rVV10", "starting_structure": "a measured one from the Crystallography Open Database"}, "values": {"sites": {"C1": {"Vzz_1e21_V_per_m2": -2.53, "asymmetry": 0.06}, "C2": {"Vzz_1e21_V_per_m2": -2.75, "asymmetry": 0.27}, "C3": {"Vzz_1e21_V_per_m2": 0.83, "asymmetry": 0.76}, "C4": {"Vzz_1e21_V_per_m2": 2.42, "asymmetry": 0.48}, "C5": {"Vzz_1e21_V_per_m2": -2.97, "asymmetry": 0.03}, "C6": {"Vzz_1e21_V_per_m2": 0.71, "asymmetry": 0.9}, "O1": {"Vzz_1e21_V_per_m2": 17.0, "asymmetry": 0.19, "isotope": "17O", "quadrupole_coupling_size_MHz": 10.5, "highest_NQR_line_MHz": 3.13}, "O2": {"Vzz_1e21_V_per_m2": 19.4, "asymmetry": 0.77, "isotope": "17O", "quadrupole_coupling_size_MHz": 12.0, "highest_NQR_line_MHz": 3.3}, "O3": {"Vzz_1e21_V_per_m2": 18.7, "asymmetry": 0.58, "isotope": "17O", "quadrupole_coupling_size_MHz": 11.6, "highest_NQR_line_MHz": 3.29}, "N1": {"Vzz_1e21_V_per_m2": -8.63, "asymmetry": 0.22, "Vzz_axis": "towards a neighbouring C", "isotope": "14N", "quadrupole_coupling_size_MHz": 4.26, "highest_NQR_line_MHz": 3.44}, "N2": {"Vzz_1e21_V_per_m2": -8.94, "asymmetry": 0.05, "Vzz_axis": "towards a neighbouring C", "isotope": "14N", "quadrupole_coupling_size_MHz": 4.42, "highest_NQR_line_MHz": 3.37}, "N3": {"Vzz_1e21_V_per_m2": -8.21, "asymmetry": 0.07, "Vzz_axis": "at 46° to its shortest bond (to C)", "isotope": "14N", "quadrupole_coupling_size_MHz": 4.06, "highest_NQR_line_MHz": 3.12}, "N4": {"Vzz_1e21_V_per_m2": -9.43, "asymmetry": 1.0, "isotope": "14N", "quadrupole_coupling_size_MHz": 4.66, "highest_NQR_line_MHz": 4.66}, "N5": {"Vzz_1e21_V_per_m2": 11.2, "asymmetry": 0.92, "Vzz_axis": "at 64° to its shortest bond (to C)", "isotope": "14N", "quadrupole_coupling_size_MHz": 5.55, "highest_NQR_line_MHz": 5.44}, "N6": {"Vzz_1e21_V_per_m2": 5.01, "asymmetry": 0.7, "Vzz_axis": "at 58° to its shortest bond (to O)", "isotope": "14N", "quadrupole_coupling_size_MHz": 2.48, "highest_NQR_line_MHz": 2.29}}}, "ground_state": {"method": "r²SCAN+rVV10", "program": "dft", "energy_above_hull_meV_per_atom": 736, "magnetic_order": "none"}, "notes_on_the_results": {"notes": ["By Löwdin's projections, N2's p orbital along the axis of Vzz holds 1.50 electrons, and the two across it 1.07 each on average; N4's p orbital along the axis of Vzz holds 1.48 electrons, and the two across it 1.04 each on average; N5's p orbital along the axis of Vzz holds 0.83 electrons, and the two across it 1.35 each on average. These counts move charge from anions to cations, so they compare only between sites with like neighbours, and to about 0.03 electron. In our tests such counts followed large changes of a gradient, but not always those of about 10%.", "Where the asymmetry is near 1, Vzz's sign and axis say little.", "The remaining notes are on the crystal's structure and ground state.", "Its volume ends 7% smaller than in the measured structure from which it began. The calculation leaves out thermal and zero-point expansion."]}, "run_times": {"this_property": ["r²SCAN+rVV10 single point with electric field gradients (30 atoms, 120 k-points): 22 s on 16 vCPUs (Intel Xeon).", "r²SCAN+rVV10 single point (30 atoms, 120 k-points): 30 s on 16 vCPUs (Intel Xeon).", "Together these used 14 vCPU-minutes."]}}